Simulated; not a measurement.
{"formula": "GaSb", "space_group": "P6_3mc", "property": "phonon spectrum", "method": {"name": "harmonic phonons by finite displacements in r²SCAN+rVV10", "program": "The DFT code for the forces and phonopy 4.13 for the dynamical matrices, with our own scripts for the force constants, their interpolation and the sums", "known_error": "In our tests of r²SCAN on insulators without moments, the highest optical frequency at Γ, without any longitudinal shift, was typically 1.3% from the measured one (91 crystals) and the entropy at 298 K 1.2% (62), with nine in ten within about 6 and 4%, but one soft polar mode was 30% too low. Those tests had phonopy's usual interpolation, and not this one, which hasn't been tested against measurement. It's least sure for the softest sound waves, which it can make too stiff or too soft, and so for the displacements, above all in layers, chains or molecules."}, "notes": ["The force constants are from frozen waves at 4 distinct wavevectors, on a superlattice that is at least 8 Å across.", "The LO–TO splitting is from Born charges and ε∞ found by perturbation theory with r²SCAN.", "The optical frequencies at Γ are without the shift of the longitudinal modes.", "On a superlattice under 10 Å across the displacements may be off by 5% or more, since it has few of the long waves on which they rest.", "The sums over the modes are given whether or not the crystal survives to each temperature, and leave out anharmonicity and thermal expansion.", "An instability between the calculated wavevectors could be missed, as could a weak one to a uniform strain.", "The Debye temperature is that of a Debye spectrum with the same mean frequency, and can lie far from the usual one, which rests on the sound waves.", "The values leave out spin–orbit coupling.", "The remaining notes are on the crystal's structure and ground state.", "The ground state's two gaps alone don't show whether spin–orbit coupling has inverted the bands.", "With spin–orbit coupling a gap in r²SCAN+rVV10 is usually too narrow, unless the bands are inverted, so it needn't be nearer the real one than the gap without."], "caution": "The crystal's structure or ground state is in some doubt; see the notes after the results.", "values": {"has_imaginary_modes": false, "highest_frequency_cm-1": 235, "optical_frequencies_at_gamma_cm-1": [41, 41, 158, 204, 217, 217, 226, 227, 227], "highest_longitudinal_frequency_at_gamma_cm-1": 235, "frequencies_at_zone_boundary_cm-1": {"A": [38, 38, 38, 38, 104, 104, 221, 221, 221, 221, 224, 224], "M": [43, 53, 72, 80, 131, 148, 194, 202, 209, 213, 219, 221], "L": [54, 54, 57, 57, 155, 155, 202, 202, 212, 212, 218, 218]}, "dispersion_cm-1": {"(ζ, 0, 0)": {"ζ = 0": [0, 0, 0, 41, 41, 158, 204, 217, 217, 226, 227, 235], "ζ = 1/8*": [19, 23, 44, 44, 59, 155, 200, 216, 218, 225, 225, 232], "ζ = 1/4*": [33, 42, 50, 82, 88, 149, 193, 213, 217, 223, 223, 225], "ζ = 3/8*": [40, 53, 59, 90, 116, 148, 190, 210, 211, 217, 220, 222], "ζ = 1/2": [43, 53, 72, 80, 131, 148, 194, 202, 209, 213, 219, 221]}, "(ζ, ζ, 0)": {"ζ = 0": [0, 0, 0, 41, 41, 158, 204, 217, 217, 226, 227, 235], "ζ = 1/6*": [46, 47, 60, 86, 92, 147, 191, 212, 217, 219, 223, 224], "ζ = 1/4*": [65, 70, 78, 84, 119, 145, 186, 203, 211, 215, 219, 223], "ζ = 1/3*": [75, 75, 84, 89, 134, 134, 189, 189, 211, 216, 216, 223], "ζ = 1/2": [43, 53, 72, 80, 131, 148, 194, 202, 209, 213, 219, 221]}, "(0, 0, ζ)": {"ζ = 0": [0, 0, 0, 41, 41, 158, 204, 217, 217, 227, 227, 235], "ζ = 1/8*": [12, 12, 28, 41, 41, 153, 207, 217, 217, 226, 226, 235], "ζ = 1/4*": [23, 23, 42, 42, 55, 142, 212, 218, 218, 225, 225, 232], "ζ = 3/8*": [32, 32, 41, 41, 81, 125, 218, 219, 219, 223, 223, 229], "ζ = 1/2": [38, 38, 38, 38, 104, 104, 221, 221, 221, 221, 224, 224]}}, "density_of_states": {"bin_width_cm-1": 20, "percent_of_modes": [0, 2, 16, 11, 5, 2, 5, 8, 0, 6, 32, 12]}, "mean_frequency_cm-1": 148, "mean_frequency_by_element_cm-1": {"Ga": 166, "Sb": 130}, "debye_temperature_of_the_mean_frequency_K": 284, "widest_gap_cm-1": 28, "branch_groups": [{"branches": 6, "range_cm-1": [0, 158], "kinetic_energy_percent": {"Sb": 68, "Ga": 32}}, {"branches": 6, "range_cm-1": [186, 235], "kinetic_energy_percent": {"Ga": 68, "Sb": 32}}], "zero_point_energy_meV_per_atom": 27.5, "vibrational_free_energy_meV_per_atom": {"50 K": 26, "100 K": 21, "200 K": -2, "298 K": -36, "600 K": -185, "1000 K": -441}, "vibrational_entropy_J_per_K_mol_atoms": {"50 K": 5.9, "100 K": 14.9, "200 K": 28.8, "298 K": 38.0, "600 K": 54.9, "1000 K": 67.6}, "isochoric_heat_capacity_J_per_K_mol_atoms": {"50 K": 9.0, "100 K": 16.9, "200 K": 22.3, "298 K": 23.7, "600 K": 24.6, "1000 K": 24.8}, "isochoric_specific_heat_at_298_K_J_per_g_K": 0.248, "mean_on_site_force_constant_N_per_m": {"Ga": 133, "Sb": 154}, "rms_displacement_along_one_axis_at_298_K_Å": {"Ga": 0.111, "Sb": 0.104}, "rms_displacement_along_one_axis_at_0_K_Å": {"Ga": 0.045, "Sb": 0.039}, "rms_displacement_by_axis_at_298_K_Å": {"Ga": {"c": 0.107, "perpendicular to c": 0.113}, "Sb": {"c": 0.098, "perpendicular to c": 0.107}}}, "measured": ["Measured on GaSb (zincblende, F-43m): Debye temperature 270 K (80 K, calorimetric, specific heat).", "Measured on GaSb (F-43m): Debye temperature 265 K (bulk value).", "Measured on GaSb (zincblende, F-43m): Debye temperature 266 K (300 K).", "Measured on GaSb (F-43m): heat capacity 11.6 cal/(mol K) (298 K, calorimetry).", "Measured on GaSb (zincblende, F-43m): heat capacity 48.6 J/(mol K) (single crystal, 298 K).", "Measured on GaSb (F-43m): heat capacity 48 J/(mol K).", "Measured on GaSb (F-43m): highest zone-centre phonon 226 cm⁻¹ (by Raman scattering, on a bulk sample).", "Measured on GaSb (zinc blende, F-43m): highest zone-centre phonon 225.6 cm⁻¹ (Raman scattering).", "Measured on GaSb (F-43m): standard entropy 18.18 cal/(mol K) (298.15 K).", "Measured on GaSb (F-43m): standard entropy 77.4 J/(mol K) (298 K).", "Measured on GaSb (F-43m): standard entropy 77.36 J/(mol K) (298 K).", "Measured on GaSb (phase not stated): zone-centre LO phonon 7.204 THz (4 K, at helium temperature, infrared reflection).", "Measured on GaSb (F-43m): zone-centre LO phonon 233 cm⁻¹ (Raman)."], "structure": {"cell": {"a": 4.301, "c": 7.094}, "sites": [["Ga", "2b", "1/3", "2/3", 0], ["Sb", "2b", "1/3", "2/3", 0.3737]], "relaxed_in": "r²SCAN+rVV10", "starting_structure": "a calculated one from the Materials Project"}, "ground_state": {"method": "r²SCAN+rVV10", "program": "dft", "energy_above_hull_meV_per_atom": 12, "magnetic_order": "none"}, "notes_on_the_results": {"notes": ["For the interpolation, each force constant, apart from the dipoles' part, which is summed by Ewald's method, is shared among its pair's periodic images, with weights that fall as the seventh power of their distance, and the shares are then adjusted to meet Born and Huang's conditions of rotational invariance and zero stress. That leaves the modes at the superlattice's own wavevectors as they were calculated.", "The zone's boundary is listed only where a wave doubles the cell. The softest mode there has 63% of its kinetic energy on Sb and 37% on Ga, and moves the atoms mostly perpendicular to c.", "The dispersion's lines are in the reciprocal axes of the conventional cell, and run from Γ up to the wave that doubles the primitive cell. A point with * is interpolated, which is least sure for the lowest branches, and can make a real mode imaginary, or an imaginary one real. At ζ = 0 the longitudinal modes have their shift for that direction. On a superlattice under 10 Å across, a low mode with * can be off by half or more, as one was in our test of HfVGe.", "The remaining notes are on the crystal's structure and ground state.", "The crystal lies 12 meV per atom above another structure of this formula, one from the Materials Project in space group F-43m.", "In r²SCAN+rVV10, a gap as narrow as this crystal's is often half the real one, or less."]}, "run_times": {"this_property": ["r²SCAN+rVV10 single point (4 atoms, 600 k-points): 11 s on 4 vCPUs (AMD EPYC).", "r²SCAN+rVV10 single point, 14 runs: from 10 s (4 atoms, 600 k-points) to 24 s (8 atoms, 300 k-points) on 16 vCPUs (AMD EPYC), summing to 3.9 min.", "r²SCAN DFPT permittivity and Born charges with their ground state (4 atoms, 486 k-points, 1,568-point k-mesh for the density and further k-points of its own for the field's response): 4.0 min on 4 vCPUs (AMD EPYC).", "phonopy, phonon spectrum and thermal properties from given force constants (4 atoms): 2 s on 4 vCPUs (AMD EPYC).", "phonopy, phonon spectrum and thermal properties from given force constants (4 atoms): 1 s on 1 vCPU (Intel Xeon).", "phonopy, phonon density of states from given force constants (4 atoms): 1 s on 1 vCPU (Intel Xeon).", "phonopy, phonon dispersion from given force constants (4 atoms): 1 s on 1 vCPU (Intel Xeon).", "Together these used 79 vCPU-minutes."]}}